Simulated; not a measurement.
{"formula": "Pu2H3Cl", "space_group": "P-3m1", "property": "relaxed structure and formation energy", "method": {"name": "r²SCAN", "program": "dft", "known_error": "On compounds of Pa to Cm in our tests, with or without rVV10, it missed over 50 measured formation enthalpies by 0.07 to 0.08 eV per atom and 147 volumes by 2.2% on average."}, "notes": ["A learned potential took the relaxation's first steps, and DFT finished it. No distortion of lower symmetry was looked for, except any that an order of spins or orbitals brings, so the crystal may be unstable against one.", "The values with spin–orbit coupling rest on a further run, with no atom moved and the spins started along c. All the others leave it out. With Pa to Cm we haven't tested the coupling's effect on the formation energy against measurement, and it can differ much between functionals and between programs.", "The hull is built from a list of measured and predicted phases of these elements, in the same method. Most of those were relaxed by a learned potential and then loosely by DFT, which in a few left the potential's cell as it was.", "In our tests the cohesive energies of Th to Cm missed by up to 1 eV per atom.", "The density takes Pu's mass number as 244.", "The states at the Fermi level are averaged over about 0.1 eV.", "The formation energy leaves out zero-point energy, which matters with so much hydrogen.", "A label such as H1 counts that element's sites, in the structure's order.", "The formation energy is relative to distorted δ-Pu (not its usual form, antiferromagnetic in r²SCAN, unlike the real metal), H₂ molecules and Cl₂ molecules.", "Our list of phases has no other structure of this formula, so none was compared.", "A partly filled 5f shell has several states in r²SCAN, and a calculation can end in one that is up to 0.1 eV per atom above the lowest, with another gap and another ranking of the magnetic orders. In our tests, r²SCAN's volumes for metals with moments on plutonium ran from 6% too small to 10% too large.", "The moments on plutonium are the spins alone, without the orbital moment, which opposes the spin and is usually as large or larger. The real moments on plutonium, and their order, may be quite different, and in many such metals they vanish. With five 5f electrons plutonium's real moment is about 1 μB at most, and with six it is zero, so a larger spin here doesn't mean a larger real moment.", "Plutonium has no stable isotope, so this crystal is radioactive.", "DFT can miss strong correlation in the 5f bands of plutonium, so the real states at the Fermi level may be quite different.", "r²SCAN can give a metal moments that are too large, or that the real one lacks, and can choose the wrong order."], "values": {"formation_energy_eV_per_atom": -0.996, "energy_above_hull_meV_per_atom": 58, "cohesive_energy_eV_per_atom": 3.46, "band_gap_eV": 0.0, "states_at_fermi_level_per_eV_per_atom": 0.57, "unenhanced_sommerfeld_coefficient_mJ_per_K2_per_mol_of_atoms": 1.35, "density_g_per_cm3": 9.87, "volume_Å3_per_atom": 14.77, "magnetic_order": "antiferromagnetic", "kind_of_order_is_decided_in_this_method": true, "net_moment_μB_per_formula_unit": 0.0, "formation_energy_with_spin_orbit_eV_per_atom": -0.936, "band_gap_with_spin_orbit_eV": 0.0, "states_at_fermi_level_with_spin_orbit_per_eV_per_atom": 0.66, "dimensions_of_bonding": 3, "is_polar": false, "nearest_neighbours_Å": {"Pu–H": 2.28, "H–H": 2.48, "Pu–Cl": 3.02}, "neighbours": {"Pu": "7 H (3 at 2.28, 1 at 2.34 and 3 at 2.62 Å) and 3 Cl at 3.02 Å", "H1": "6 H at 2.48 Å and 6 Pu at 2.62 Å", "H2": "4 Pu (3 at 2.28 and 1 at 2.34 Å)", "Cl": "6 Pu at 3.02 Å"}, "shortest_distances_of_other_pairs_Å": {"Pu–Pu": 3.49}, "lowest_mixture_of_other_formulas": [{"formula": "PuH2", "space_group": "Fm-3m", "share_of_atoms": 0.75, "formation_energy_eV_per_atom": -0.638, "structure_is_from": "the Materials Project"}, {"formula": "Pu2Cl5", "space_group": "C2/c", "share_of_atoms": 0.233, "formation_energy_eV_per_atom": -2.467, "structure_is_from": "OQMD"}, {"formula": "Pu", "space_group": "C2/m", "share_of_atoms": 0.017, "formation_energy_eV_per_atom": -0.025, "lies_below_the_elements_reference": true, "structure_is_from": "the Materials Project"}], "energy_above_that_mixture_meV_per_atom": 58}, "structure": {"cell": {"a": 3.914, "c": 6.68}, "sites": [["Pu", "2d", "1/3", "2/3", 0.199], ["H", "1a", 0, 0, 0], ["H", "2d", "1/3", "2/3", 0.8481], ["Cl", "1b", 0, 0, 0.5]], "relaxed_in": "r²SCAN", "before_relaxation": {"source": "a calculated one from the Alexandria database", "space_group": "P-3m1", "cell": {"a": 3.902, "c": 6.524}, "sites": [["Pu", "2d", "1/3", "2/3", 0.1954], ["H", "1a", 0, 0, 0], ["H", "2d", "1/3", "2/3", 0.8455], ["Cl", "1b", 0, 0, 0.5]]}}, "notes_on_the_results": {"notes": ["Through its 7 H and 3 Cl, Pu shares faces with 9 Pu, edges with 3 Pu, and corners with 6 Pu."]}, "run_times": {"relaxation_and_ground_state": ["The learned potential PET-OMat, first guess at the structure, which DFT may not use (6 atoms): 7 s on 4 vCPUs (AMD EPYC).", "r²SCAN single point, 7 runs (spin-polarised): from 26 s (6 atoms, 576 k-points, light settings) to 90 s (6 atoms, 1,352 k-points) on 4 vCPUs (Intel Xeon), summing to 6.2 min.", "r²SCAN single point, 5 runs (12 atoms, spin-polarised): from 31 s (676 k-points) to 55 s (288 k-points, light settings) on 16 vCPUs (Intel Xeon), summing to 3.8 min.", "r²SCAN relaxation, 2 runs (spin-polarised): 38 s (12 atoms, 225 k-points, 6 steps) and 63 s (6 atoms, 450 k-points, 10 steps) on 16 vCPUs (Intel Xeon).", "r²SCAN single point with band energies (12 atoms, 676 k-points, bands at 178 k-points, spin-polarised): 35 s on 16 vCPUs (Intel Xeon).", "r²SCAN single point with density of states (12 atoms, 144 k-points, 1,152-point k-mesh for the density of states, spin-polarised): 11 s on 16 vCPUs (AMD EPYC).", "r²SCAN+SOC single point with density of states (12 atoms, 144 k-points, 1,152-point k-mesh for the density of states): 2.7 min on 16 vCPUs (Intel Xeon).", "Together these used 2.8 vCPU-hours."]}}